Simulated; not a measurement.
{"property": "capture of carriers at a defect's level", "host": "θ-Al₂O₃", "formula": "Al2O3", "space_group": "C2/m", "defect": "a vacancy of Al", "symbol": "v_Al", "level": "(-1/-2)", "lies_on": "site 1 of Al's 2 kinds (4 O at a mean 1.77 Å in the crystal)", "method": "Every value is calculated by DFT, and not measured, in our plane-wave PAW DFT code. Each is under its method's name: the screened hybrid HSE06; DD-r²SCAN, which is r²SCAN with a share of 1/ε∞ = 0.332 of unscreened exact exchange; the middle-range hybrid HISS; or plain r²SCAN, whose gap is too narrow. The cell has 190 sites, on r²SCAN's lattice, with one mean-value k-point and smooth cutoffs centred on 510 eV (HSE06 and HISS) and 540 eV (DD-r²SCAN and r²SCAN). Each charge's start came from a search of many sites, shapes and spins in r²SCAN and HSE06, on an earlier build. HSE06 relaxed those starts. To find two states that a downhill path joins, one charge's structure is then given the other charge and relaxed. Each method relaxed both states at those spins, and followed each along the line through the minima, with closed shells kept unpolarised. Lower electronic states were searched for at both minima's structures, and not at the other points. The points take a looser SCF tolerance than the default, which moved a test's energy by under 0.2 meV. Where the carrier leaves its orbital on the defect, the difference of the two curves is extended as a straight line. Levels have Kumagai and Oba's correction (Phys. Rev. B 89, 195205), and count from that method's own band edges. The ions beyond the cell are added, as a second vibration that a point charge displaces, to the relaxation energies, Huang–Rhys factors, light, barriers and cross-sections. Cross-sections follow Alkauskas, Yan and Van de Walle (Phys. Rev. B 90, 075202), on each method's anharmonic curves. All take HSE06's electron–phonon coupling with the bands within 26 meV of the edge, uncorrected for the cell's charge, and a point charge's Sommerfeld factor at HSE06's harmonic mean mass. That analysis is by our own code. There is no spin–orbit coupling, dispersion term, vibrational entropy or narrowing of the gap by vibrations.", "lab_check": {"result": "This kind missed most of the marks that were set before it was compared with measurements. Only its levels passed. The figures are HSE06's, mostly for Si, Ge and GaN, and no gate oxide or silicon nitride was checked.", "levels": "Passed in HSE06 and DD-r²SCAN, and missed in the other two. 55 of 57 were found, and missed by 0.13 eV on average (10% of the gap), and by up to 0.67. DD-r²SCAN's missed by 0.13, HISS's by 0.18 and r²SCAN's by 0.28. Differences within a host missed by 0.14 eV, which is 90% of their mean size, though those over 0.2 eV had the right sign in 93% of pairs. The only three in oxides (Ga₂O₃ and ZnO) were all about 0.4 eV too shallow (34 to 71% of their depth). HSE06's gaps of GaN and AlN are 8% too narrow, and the other hybrids' 5 to 16% too wide. Oxides' gaps may be further off.", "relaxation_energies": "Missed. 20 were too large by 0.17 eV on average (53% of the measured mean), as an offset and not a factor, and the other hybrids' were larger still. In GaN about 0.07 eV of that comes from how the measured ones are defined. Changes within a host were good to 28%, and those over 0.1 eV had the right sign in 96% of pairs. Ten phonon energies were 37% too low, largely as they leave out the ions beyond the cell.", "light": "Missed. All 16 energies were too low, by 0.45 eV on average (17%; DD-r²SCAN's missed by 12% and HISS's by 11%) and by up to 1.3 in ZnO, though changes over 0.2 eV within a host all had the right sign. Ten widths in GaN were within 11% on average, but their order was unreliable.", "cross_sections": "Missed badly. 30 of 44 got a value. The 16 that release under three times their relaxation energy were off by a median factor of 10, and by up to 10⁵. The other 14 were off by a median factor of about 6,000, and by up to 10¹⁰ or more, nearly all too low, as were all 7 at attractive centres.", "barriers": "Missed. The cross-sections' own had a value for only 11, which missed by 0.02 eV on average, or as much as their size. Of the 16 classical barriers on the curves, 8 were under 0.1 eV, and the rest were 0.12 to 2.3 eV. So a high barrier or a small cross-section here doesn't show that the real capture is slow."}, "known_error": "A random sample, of 69 levels of 25 defects, was repeated in HSE06 in a cell about twice as large, at one k-point. In gaps over 2 eV the levels moved by 0.3% of the gap on average, the relaxation energies by 1.5% of their mean and the barriers by 5% of theirs. In narrower gaps those were 1.3%, 7% and 27%, the last mostly in a few cases. Cross-sections typically moved under twofold, but at worst by over 10⁵ (in Ge). By the later, fuller set of those repeats, about one in nine distances between the minima, and one in seven Huang–Rhys factors, moved by 10% or more. Searching 26 crossings in all coordinates changed their barriers by about 20% of their mean, and lowered 5 by over 0.1 eV. In a small cell, VASP's HSE06 repeated 172 sums of the two relaxation energies to 0.3% of their mean in the wider gaps, and to 0.5% in the narrower. In one more it ended in another electronic state, and was 55% higher. A barrier that rests on an extended curve is rough. Searching 61 defects again, with three times the random moves, found a lower state at 7 of their 183 stable charges (4%).", "definitions": "Q is the mass-weighted distance along the straight line from the higher charge's minimum (x = 0) to the lower's (x = 1). A charge's relaxation energy is its energy at the other's structure above its own minimum. Its phonon energy is from the cell's curvature along Q about that minimum, and its Huang–Rhys factor counts the phonons in its relaxation. A barrier on the curves is the least classical energy at which the two states meet, with the carrier at its band's edge. Tunnelling or a crossing off the line can make a real activation energy far lower, and a repulsive centre's field adds to it. Marcus's is (released − λ)²/4λ, for the mean relaxation energy λ, where the two are within twofold. A capture is inverted if it releases more than the final charge's relaxation energy. Light's energies are vertical ones, between the level and that band's edge. They're given where they lie in the gap and both charges keep the carrier on the defect, and don't show that it glows. A width is at half height, for a Gaussian. It takes one vibration along the line for all those in the cell, and so is narrower than they would give wherever soft and stiff ones both take part. A cross-section is for direct capture by many phonons alone, into one final structure, and is the coefficient over √(3kT/m), with the density-of-states mass. It leaves out capture through excited or hydrogen-like states, other vibrations, Auger capture and light, so a real one can be far larger. The carrier is taken to be in its band, though many oxides trap holes by themselves. A host's atom between the sites, with an empty site beside it, has sometimes just swung aside by about 1 Å, with its bonds whole. A small v is a vacancy.", "notes_with_values_in_HSE06_unless_they_name_another_method": ["Some of these results are doubtful; see the notes after them."], "band_gap_eV": {"HSE06": 6.58, "DD-r²SCAN": 8.65, "HISS": 7.84, "r²SCAN": 5.57}, "level_above_valence_band_eV": {"HSE06": 2.42, "DD-r²SCAN": 3.71, "HISS": 3.11, "r²SCAN": 1.52}, "distance_between_the_minima_u½Å": {"HSE06": 1.57, "DD-r²SCAN": 1.57, "HISS": 1.58, "r²SCAN": 1.06}, "longest_move_of_an_atom_Å": {"HSE06": 0.16, "DD-r²SCAN": 0.16, "HISS": 0.16, "r²SCAN": 0.07}, "part_of_each_relaxation_energy_from_ions_beyond_the_cell_eV": 0.37, "states": [{"charge": -1, "net_spin_μB": 2, "structure_in_HSE06": "A 4-fold site of Al is empty, 1.74 Å from the Al. A 4-fold site of Al is empty, 1.74 Å from the Al. The two empty sites are 3.49 Å apart.", "relaxation_energy_eV": {"HSE06": 1.38, "DD-r²SCAN": 1.59, "HISS": 1.59, "r²SCAN": 0.79}, "phonon_energy_meV": {"HSE06": 60, "DD-r²SCAN": 63, "HISS": 63, "r²SCAN": 58}, "Huang_Rhys_factor": {"HSE06": 20.0, "DD-r²SCAN": 23.0, "HISS": 23.0, "r²SCAN": 11.0}}, {"charge": -2, "net_spin_μB": 1, "structure_in_HSE06": "One Al lies between the sites, with 6 O at 1.88 to 1.97 Å. A 4-fold site of Al is empty, 1.75 Å from the Al. A 4-fold site of Al is empty, 1.74 Å from the Al. The two empty sites are 3.49 Å apart.", "relaxation_energy_eV": {"HSE06": 1.28, "DD-r²SCAN": 1.6, "HISS": 1.61, "r²SCAN": 0.85}, "phonon_energy_meV": {"HSE06": 65, "DD-r²SCAN": 68, "HISS": 68, "r²SCAN": 60}, "Huang_Rhys_factor": {"HSE06": 18.0, "DD-r²SCAN": 22.0, "HISS": 22.0, "r²SCAN": 12.0}}], "electron_capture": {"reaction": "v_Al(-1) + e⁻ → v_Al(-2)", "centre": "repulsive", "energy_released_eV": {"HSE06": 4.16, "DD-r²SCAN": 4.94, "HISS": 4.73, "r²SCAN": 4.05}, "barrier_rests_on_an_extended_curve_in": "HSE06, DD-r²SCAN and HISS", "barrier_on_the_curves_eV": {"HSE06": "1.2 to over 2.5, by where the extension begins", "r²SCAN": "over 2.5"}, "Marcus's_barrier_eV": {"HSE06": 1.51, "DD-r²SCAN": 1.75, "HISS": 1.53, "r²SCAN": "over 2.5"}, "emitted_light_eV": {"HSE06": 2.88, "DD-r²SCAN": 3.34, "HISS": 3.12, "r²SCAN": 3.2}, "its_width_at_0_K_eV": {"DD-r²SCAN": 0.79, "HISS": 0.8, "r²SCAN": 0.62}, "absorbed_light_that_frees_the_carrier_eV": {"HSE06": 5.54, "DD-r²SCAN": 6.53, "HISS": 6.32, "r²SCAN": 4.84}, "doubts_on_the_cross_section": "The coupling along the line is very weak, as it is where symmetry forbids it, so other vibrations, or a band just past the edge, may carry the capture.", "direct_multiphonon_cross_section_at_300_K_cm²": {"DD-r²SCAN": "under 1e-24", "HISS": "under 1e-24", "r²SCAN": "under 1e-24"}, "in_HSE06": {"coupling_eV_per_u½Å": 0.0037, "coupling_taken_at": "v_Al(-2)", "Sommerfeld_factor_at_300_K": 0.0049}}, "hole_capture": {"reaction": "v_Al(-2) + h⁺ → v_Al(-1)", "centre": "attractive", "energy_released_eV": {"HSE06": 2.42, "DD-r²SCAN": 3.71, "HISS": 3.11, "r²SCAN": 1.52}, "barrier_rests_on_an_extended_curve_in": "HSE06, DD-r²SCAN and HISS", "barrier_on_the_curves_eV": {"HSE06": "0.2 to 0.4, by where the extension begins"}, "Marcus's_barrier_eV": {"HSE06": 0.22, "DD-r²SCAN": 0.7, "HISS": 0.36, "r²SCAN": 0.15}, "emitted_light_eV": {"HSE06": 1.04, "DD-r²SCAN": 2.12, "HISS": 1.52, "r²SCAN": 0.73}, "its_width_at_0_K_eV": {"HSE06": 0.67, "DD-r²SCAN": 0.8, "HISS": 0.8, "r²SCAN": 0.57}, "absorbed_light_that_frees_the_carrier_eV": {"HSE06": 3.7, "DD-r²SCAN": 5.31, "HISS": 4.72, "r²SCAN": 2.37}, "doubts_on_the_cross_section": "An attractive centre often captures much faster through its hydrogen-like states.", "direct_multiphonon_cross_section_at_300_K_cm²": {"DD-r²SCAN": 3.8e-19, "HISS": 8.7e-17, "r²SCAN": 2.7e-15}, "its_range_among_the_hybrids_in_decades": 2.4, "in_HSE06": {"coupling_eV_per_u½Å": 0.041, "coupling_taken_at": "v_Al(-2)", "Sommerfeld_factor_at_300_K": 78.0}}, "agreement_between_methods": {"the_level_lies": {"in the gap's lower half": "HSE06, DD-r²SCAN, HISS and r²SCAN"}, "the_lower_barrier_on_the_curves_is": {"the hole's": "DD-r²SCAN, HISS and r²SCAN"}, "the_electron's_capture_is": {"inverted": "HSE06, DD-r²SCAN, HISS and r²SCAN"}, "the_hole's_capture_is": {"inverted": "HSE06, DD-r²SCAN, HISS and r²SCAN"}, "range_of_λ_among_the_hybrids_as_percent_of_its_mean": 18}, "atoms_in_HSE06": {"orbital_that_takes_the_carrier": "By Löwdin's projections at x = 0.5 and one k-point, which can make like atoms differ, it has 80% on O5 (mostly p), and 1% on the half of the atoms that is furthest from the defect.", "bonds_and_near_distances_that_change_most_Å_from_-1_to_-2": ["Al2–O12 1.954 → 2.119", "Al3–O11 1.941 → 2.094", "Al2–O5 1.893 → 1.744", "O5–Al3 1.892 → 1.747", "O10–Al4 2.049 → 1.944", "O9–Al5 2.019 → 1.924", "O5–O1 2.977 → 3.071", "O5–O4 2.971 → 3.060", "O1–O4 2.760 → 2.796"], "shortest_distances_between_a_vacancy's_neighbours_Å": ["O–O 2.76 → 2.75 (2.91 in the perfect crystal)", "O–O 2.76 → 2.80 (2.91 in the perfect crystal)", "O–O 2.86 → 2.87 (2.83 in the perfect crystal)", "O–O 2.86 → 2.88 (2.83 in the perfect crystal)", "O–O 2.87 → 2.88 (2.83 in the perfect crystal)", "O–O 2.87 → 2.88 (2.83 in the perfect crystal)"], "columns": "atom | place at x = 0, in Å from the defect's middle | move to x = 1, in Å | moments at x = 0 and 1, in μB | Bader charges likewise", "nearest_atoms": ["Al1 | 0.00 0.00 0.00 | 0.00 0.00 0.00 | 0.00 0.00 | 2.60 2.60", "O1 | 0.34 -1.38 -1.25 | 0.02 -0.02 0.04 | 0.01 0.00 | -1.70 -1.71", "O2 | -0.34 1.38 1.25 | 0.00 -0.01 0.01 | 0.01 0.01 | -1.70 -1.70", "O3 | -0.34 -1.38 1.25 | 0.00 0.00 0.01 | 0.01 0.01 | -1.70 -1.70", "O4 | 0.34 1.38 -1.25 | 0.02 0.02 0.04 | 0.01 0.00 | -1.70 -1.71", "O5 | -1.15 0.01 -3.42 | -0.06 0.00 -0.02 | 0.83 0.00 | -0.94 -1.67", "O6 | 1.14 -0.01 3.42 | 0.00 0.00 0.00 | 0.83 0.83 | -0.94 -0.94", "O7 | -1.95 0.00 -0.21 | 0.00 0.00 0.01 | 0.00 0.00 | -1.72 -1.72", "O8 | 1.95 0.00 0.21 | 0.01 0.00 0.01 | 0.00 0.00 | -1.72 -1.72", "Al2 | -0.74 -1.49 -4.50 | -0.06 0.10 0.10 | 0.02 0.00 | 2.59 2.58", "Al3 | -0.73 1.51 -4.50 | -0.06 -0.10 0.10 | 0.02 0.00 | 2.59 2.58", "O9 | -2.58 1.44 -5.07 | -0.03 0.05 -0.07 | 0.03 0.00 | -1.71 -1.74", "O10 | -2.58 -1.44 -5.07 | -0.03 -0.06 -0.07 | 0.03 0.00 | -1.71 -1.74", "O11 | -0.60 2.92 -5.83 | -0.01 0.02 0.01 | 0.00 0.00 | -1.73 -1.73", "O12 | -0.61 -2.92 -5.83 | -0.01 -0.03 0.00 | 0.00 0.00 | -1.73 -1.73", "Al4 | -2.44 -2.92 -6.47 | 0.01 0.02 0.01 | 0.00 0.00 | 2.59 2.59", "Al5 | -2.44 2.92 -6.44 | 0.01 -0.01 0.00 | 0.00 0.00 | 2.59 2.59"]}, "curves_in_HSE06": {"columns": "x | Q in u½Å | the cell's energy in eV above its own minimum, of v_Al(-1) | of v_Al(-2). Brackets mark a point that the curve leaves out, as one charge's electrons are changing their state there or before it, and a dash one that wasn't obtained.", "points": ["-1.55 | -2.45 | 2.612 | –", "-1.15 | -1.81 | 1.405 | –", "-0.75 | -1.19 | 0.601 | –", "-0.36 | -0.57 | 0.140 | (1.213)", "0.00 | 0.00 | 0.000 | (0.911)", "0.25 | 0.39 | 0.066 | 0.621", "0.50 | 0.79 | 0.265 | 0.294", "0.75 | 1.18 | 0.590 | 0.075", "1.00 | 1.57 | 1.015 | 0.000", "1.34 | 2.11 | (1.646) | 0.150", "1.68 | 2.64 | (2.276) | 0.614", "2.01 | 3.17 | – | 1.417", "2.35 | 3.70 | – | 2.620"]}, "host_crystal": {"primitive_cell_Å": ["0.0000 2.9100 0.0000", "-1.3533 0.0000 5.4554", "5.9045 -1.4550 -0.0128"], "supercell_matrix": [[4, -1, 0], [1, -1, -2], [3, 2, 1]], "nearest_image_Å": 12.9, "means_over_directions_in_r²SCAN": {"optical_permittivity": 3.01, "static_permittivity": 8.41, "mean_longitudinal_optical_phonon_meV": 105}, "masses_of_one_band_and_valley_in_HSE06": {"electron": {"density_of_states": 0.38, "harmonic_mean": 0.38}, "hole": {"density_of_states": 6.6, "harmonic_mean": 4.1}}}, "notes_on_the_results": {"notes_with_values_in_HSE06_unless_they_name_another_method": ["This v_Al(-2) lies 0.54 eV above the lowest that was found at that charge, and so is metastable. The level between the two charges' lowest states is at 1.88 eV from the valence band's edge.", "In HSE06 the range of the electron's barrier includes an extension from a point at which two orbitals seem to mix, which tends to be too high.", "In HSE06 the carrier changes its orbital on the defect between the minima. The curves keep to one orbital, so barriers beyond that change are less sure."]}, "run_times": ["HSE06 relaxation and search for lower electronic states in our DFT code, 4 runs (189 atoms): 24 to 37 s each on one H100.", "HSE06 in our DFT code: both charges' relaxations, the points of both curves, and the searches for lower electronic states (189 atoms): 186 s on one H100.", "HSE06 relaxation of the perfect supercell, and band edges in the primitive cell, in our DFT code (190 atoms): 13 s on one H100.", "HSE06 electron–phonon couplings with the band edges in our DFT code (189 atoms): 162 s on one H100.", "DD-r²SCAN in our DFT code: both charges' relaxations, the points of both curves, and the searches for lower electronic states (189 atoms): 298 s on one H100.", "DD-r²SCAN relaxation of the perfect supercell, and band edges in the primitive cell, in our DFT code (190 atoms): 14 s on one H100.", "HISS in our DFT code: both charges' relaxations, the points of both curves, and the searches for lower electronic states (189 atoms): 243 s on one H100.", "HISS relaxation of the perfect supercell, and band edges in the primitive cell, in our DFT code (190 atoms): 23 s on one H100.", "r²SCAN in our DFT code: both charges' relaxations, the points of both curves, and the searches for lower electronic states (189 atoms): 578 s on 32 vCPUs (AMD EPYC).", "r²SCAN relaxation of the perfect supercell, and band edges in the primitive cell, in our DFT code (190 atoms): 19 s on 32 vCPUs (AMD EPYC)."]}